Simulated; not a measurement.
{"formula": "Ca2La2PdPt2", "space_group": "C2/m", "property": "plasma frequency and Fermi velocity", "method": {"name": "r²SCAN", "program": "The DFT code and BoltzTraP2 26.3.1", "known_error": "In our tests on 28 metals, its plasma frequencies missed the measured ones by 13% in the median and were mostly too high, most of all in the magnets Fe and FeSn, at 1.7 and 2.6 times the measured."}, "notes": ["BoltzTraP2 interpolated the bands from 2220 irreducible k-points. The sums over the Fermi surface are at 300 K, without spin–orbit coupling. The plasma frequency is Drude's, unscreened. All electrons are taken to have one mean free path λ, which isn't calculated. Correlations that make electrons heavier are left out."], "structure": {"cell": {"a": 14.548, "b": 3.905, "c": 7.87, "beta": 116.39}, "sites": [["Ca", "4i", 0.2183, 0, 0.287], ["La", "4i", 0.4663, 0, 0.2466], ["Pd", "2a", 0, 0, 0], ["Pt", "4i", 0.1101, 0, 0.5418]], "relaxed_in": "r²SCAN", "starting_structure": "a calculated one from the Alexandria database"}, "values": {"plasma_frequency_eV": 2.86, "rms_fermi_velocity_1e5_m_per_s": 4.16, "resistivity_times_mean_free_path_1e-16_ohm_m2": 27.1, "lowest_plasma_frequency_eV": 2.48, "highest_plasma_frequency_eV": 3.31, "resistivity_times_mean_free_path_along_best_axis_1e-16_ohm_m2": 20.6, "resistivity_times_mean_free_path_along_worst_axis_1e-16_ohm_m2": 33.8}, "ground_state": {"method": "r²SCAN", "program": "dft", "energy_above_hull_meV_per_atom": 82, "magnetic_order": "none"}, "notes_on_the_results": {"notes": ["The plasma frequency is 3.31 eV along b, 2.72 at 2° from a and 2.48 at 2° from the normal to the ab plane, with a root mean square of 2.86. On their own k-mesh, these sums have 0.52 states per eV and atom at the Fermi level.", "The resistivity times λ is 20.6 × 10⁻¹⁶ Ω m² along b, 30.6 at 10° from a and 33.8 at 10° from the normal to the ab plane, with a harmonic mean of 27.1."]}, "run_times": {"this_property": ["r²SCAN single point with band energies, 8 runs (7 atoms, 225 k-points): from 10 s (bands at 112 k-points) to 35 s (bands at 1,110 k-points) on 16 vCPUs, summing to 2.6 min.", "BoltzTraP2, band interpolation and Boltzmann transport, 4 runs (7 atoms, 5 bands): from 3 s (112 irreducible k-points) to 17 s (2,220 irreducible k-points) on 4 vCPUs (AMD EPYC), summing to 30 s.", "Together these used 44 vCPU-minutes."]}}